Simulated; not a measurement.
{"formula": "CaRhSb2", "space_group": "R3m", "property": "electric field gradients and quadrupole couplings", "method": {"name": "r²SCAN+rVV10", "program": "dft", "known_error": "In our tests on 74 crystals, 83 quadrupole couplings of various elements lay typically 10% from the measured ones, and within 25% four times in five, though small ones can be far off."}, "notes": ["The gradients are for atoms at rest. Vzz is the tensor's principal value of largest size. A coupling is the size of eQVzz/h, for the isotope's tabulated quadrupole moment Q (Stone, IAEA, INDC(NDS)-0833, 2021). A site's number counts its element's sites in the structure's order.", "Spin–orbit coupling is left out, which can move the gradients at and beside Sb. In our tests it moved some heavy elements' by next to nothing, and Bi's in Bi₂Se₃ by over half."], "caution": "Some of these results are doubtful; see the notes after them.", "values": {"sites": {"Ca": {"Vzz_1e21_V_per_m2": -1.24, "asymmetry": 0.0, "isotope": "43Ca", "quadrupole_coupling_size_MHz": 1.22, "highest_NQR_line_MHz": 0.262}, "Rh": {"Vzz_1e21_V_per_m2": 2.47, "asymmetry": 0.0}, "Sb1": {"Vzz_1e21_V_per_m2": 9.97, "asymmetry": 0.0, "Vzz_axis": "along c", "isotope": "121Sb", "quadrupole_coupling_size_MHz": 131, "highest_NQR_line_MHz": 39.3}, "Sb2": {"Vzz_1e21_V_per_m2": 5.39, "asymmetry": 0.0, "Vzz_axis": "along c", "isotope": "121Sb", "quadrupole_coupling_size_MHz": 70.7, "highest_NQR_line_MHz": 21.2}}}, "structure": {"cell": {"a": 4.248, "c": 18.69}, "sites": [["Ca", "3a", 0, 0, 0], ["Rh", "3a", 0, 0, 0.176], ["Sb", "3a", 0, 0, 0.5635], ["Sb", "3a", 0, 0, 0.78]], "relaxed_in": "r²SCAN+rVV10", "starting_structure": "a calculated one from the Alexandria database"}, "ground_state": {"method": "r²SCAN+rVV10", "program": "dft", "energy_above_hull_meV_per_atom": 116, "magnetic_order": "none"}, "notes_on_the_results": {"notes": ["By Löwdin's projections, Sb1's p orbital along the axis of Vzz holds 1.12 electrons, and the two across it 1.21 each on average; Sb2's p orbital along the axis of Vzz holds 1.16 electrons, and the two across it 1.18 each on average. These counts move charge from anions to cations, so they compare only between sites with like neighbours, and to about 0.03 electron. In our tests an imbalance of under 0.2 electron followed the gradient poorly.", "At Ca and Rh, a coarser mesh of k-points may change the gradient by up to a quarter, or by 0.04 × 10²¹ V/m² where it is small."]}, "run_times": {"this_property": ["r²SCAN+rVV10 single point with electric field gradients, 2 runs (4 atoms): 16 s (5,324 k-points) and 41 s (10,976 k-points) on 16 vCPUs (Intel Xeon).", "r²SCAN+rVV10 single point (4 atoms, 2,560 k-points): 43 s on 4 vCPUs (Intel Xeon).", "Together these used 18 vCPU-minutes."]}}